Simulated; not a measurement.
{"subject": "A step of wet etching: the Si–O bond of Si(OH)₃–OAs(OH)₂, attacked in water by OH⁻, with 3 further water molecules", "context": "The cluster is a free molecule that stands for one site of arsenic-doped oxide, with no lattice to hold it. The etchant is met in TMAH, KOH and ammonia baths. Clusters and etchants are crossed systematically, so this needn't be a workable etch, and one step's rate isn't a film's etch rate.", "cluster_smiles": "O[As](O)[O:2][Si:1](O)(O)O", "etchant_smiles": "[OH-:3]", "numbered_atoms": "1 is the centre, 2 leaves it, and 3 or an atom like it attacks. Protons on N, O, S and halogens are free to move, so the names are of the starting forms.", "total_charge": -1, "method": {"search": "A learned potential (OrbMol-v2), with a correction for the solvent that we fitted to DFT, searched at random for the complexes, intermediates and saddles, with protons passing directly or by way of the other molecules. It kept only paths on which the named etchant breaks the named bond, though a water may bind the centre too, and which leave the cluster's other bonds whole. So an attack by another of the molecules, on another bond or on a capping group may be faster. Most of that search ran on a quicker network that we taught to copy the potential, which then refined the lowest. All structures are closed shells, so no path by way of radicals, or of the solid's own electrons and holes, was searched.", "structures_and_vibrations": "B3LYP-D4 in PySCF, in a C-PCM continuum of water with SMD's radii (but at least 2 Å for metals), then converged the lowest candidates, followed each saddle downhill to both its ends by relaxations in short steps, and gave the vibrations, by differences of its forces. Its basis is def2-SVP on H to F, and def2-TZVP on heavier atoms without the main groups' f functions, with diffuse functions on N, chalcogens and halogens. Every structure, vibration and energy here is from DFT or beyond. ", "energies": "Final energies are single points by PySCF, in the def2-TZVPD basis with density fitting, in SMD's continuum of water at 25 °C, with SMD18's radii for Br and I and at least 2 Å for each metal. Elements past Kr have def2's scalar-relativistic core potentials, and there is no other relativity, no spin–orbit coupling and no counterpoise correction. The second continuum is C-PCM, with 1.2 times the van der Waals radii (1.32 Å for H, and at least 2.4 Å for metals) and no surface tensions. The values in a vacuum are on the same structures. There most ions with two or more negative charges don't bind their last electrons, which only the basis holds in. CCSD(T) is a composite estimate of its basis limit in a vacuum, with ωB97M-V's solvation energy added: Hartree–Fock in quadruple zeta, MP2's correlation extrapolated from triple and quadruple zeta (both by PySCF), and Psi4's DLPNO-CCSD(T) less its local MP2 in triple zeta, with its normal cut-offs, but for a tight one on pairs and looser ones on triples. The bases are jun-cc-pV(n+d)Z for H, B to F and Al to Cl, cc-pwCVnZ for the d block, and aug-cc-pwCVnZ less its highest diffuse shell for the heavier p block, with core potentials from Cu on. The d block's outer cores and the heavier p block's d shells are correlated, and other cores are frozen. On 14 small reactions of ours, the local approximation was 0.014 eV (0.6% of their mean size) from canonical CCSD(T) on average, and at most 0.04 eV (3%), and bound every complex a little too weakly.", "charges_and_bond_orders": "Charges, Wiberg's bond orders (both in intrinsic atomic orbitals) and frontier levels are ωB97M-V's in SMD. Atoms are numbered by their lines in that point's own structure, and angles are in degrees.", "free_energies": "A free energy adds to each method's energy the zero-point and thermal terms of a rigid rotor and harmonic oscillator, with Grimme's free-rotor entropy for soft modes, at 1 mol/L. Each state is the lowest arrangement that was found for it, with no symmetry number or entropy of conformers, so values are for one bond. Changes of conformer and of hydrogen bonds, the moves of protons away from an intermediate's centre or within the reactants' and products' complexes, and a metal's uptake of water are all taken to be fast.", "barriers_and_rates": "The barrier is the largest rise in free energy along the path, from the separate reactants, their complex, or any intermediate that is reached before that rise's top. B3LYP-D4, with estimated thermal terms, judges which minima off the path are so reached. But where such a minimum seemed deep enough to raise the barrier, and its way in lay within about 30 kJ/mol of that top, ωB97M-V at 25 °C settles it for all methods. Every method's barrier is along the path that is lowest by ωB97M-V, which needn't be its own lowest. Rates are Eyring's, with no tunnelling or recrossing. The continuum is that of pure water at 25 °C at every temperature, which is a rough stand-in for a hot or concentrated bath, and its own entropy is counted in the energy. Bringing molecules together costs a gas's entropy here, so a barrier from the separate reactants probably grows too fast with temperature, by roughly 15 kJ/mol in 100 K, and these rates give no reliable activation energy."}, "known_errors": "These calculations missed their check against measurements, in every method. On 31 measured rates of molecules in water, ωB97M-V's barriers are 13 kJ/mol (17%) off on average, which is over a hundredfold in rate. It orders 49 of 53 clearly different pairs of molecules' rates rightly, but its differences are about as far off as the measured ones are large. Against 19 etch rates of Si, Ge and their compounds, each taken as one site's barrier, it's 27 kJ/mol (30%) off, and orders only 16 of 21 clear pairs rightly, so it doesn't predict selectivities. Its 22 activation energies are 30 kJ/mol (51%) too low on average. No molecule tested an oxidation, fluoride's attack on Si, or any bond of Si or Ge but Si–O, and nothing tested HfO₂, ZrO₂, a low-k film or any III–V compound but AlN. For Si–O bonds, ωB97M-V's barriers are 13 kJ/mol (19%) too high on average for four methylsiloxanes with H₃O⁺ and OH⁻, but 30 (30%) too low against six etch rates of silica. Water's own path also runs in such a bath, so a barrier above water's doesn't mean that this etchant slows the step. In our own tests, three new searches in place of the one, with an earlier and less thorough way of following them up, moved 102 barriers by 4 kJ/mol (6%) on average, 13 of them by over 10, and by at most 26. Converging and vibrating the structures again in a triple-zeta basis on every atom moved 21 smaller cases' barriers by 1.2 kJ/mol (1.4%) on average, and by at most 4. The forces leave out the grid's response. Adding it, on a finer grid, moved 34 structures' free energies by 0.3 kJ/mol on average (0.4% of a typical barrier), and by at most 3.", "separate_reactants": {"about": "The zero of every level is the cluster alone at 1 mol/L, and the etchant together with its waters at 1 mol/L, each in the continuum.", "cluster": {"centre": "Si5", "centre's_charge": 1.93, "centre's_neighbours": [{"atoms": "Si5–O4", "group": "O(As), which leaves", "length_ang": 1.64, "bond_order": 0.74, "charge": -0.97, "hydrogen_bonds_accepted": 0}, {"atoms": "Si5–O6", "group": "OH", "length_ang": 1.634, "bond_order": 0.75, "charge": -0.92, "hydrogen_bonds_accepted": 0, "angle_from_the_leaving_atom": 111}, {"atoms": "Si5–O7", "group": "OH", "length_ang": 1.636, "bond_order": 0.74, "charge": -0.92, "hydrogen_bonds_accepted": 0, "angle_from_the_leaving_atom": 112}, {"atoms": "Si5–O8", "group": "OH", "length_ang": 1.639, "bond_order": 0.75, "charge": -0.94, "hydrogen_bonds_accepted": 0, "angle_from_the_leaving_atom": 108}], "highest_filled_eV": -10.252, "lowest_empty_eV": 0.739}, "etchant_with_its_waters": {"molecules": "OH⁻ + 3 H₂O", "highest_filled_eV": -9.85}}, "mechanism": "associative: the centre takes a new group, and the bond breaks afterwards", "lowest_path_found": [{"point": "the reactants' complex", "molecules": "AsSiH₄O₆⁻ + 4 H₂O", "free_energy_at_25_C_kJ_per_mol": {"ωB97M-V": -15.2, "PBE0-D3(BJ)": -22.6, "r²SCAN-D4": -27.5, "LC-ωPBE-D3(BJ)": -12.5, "ωB97M-V in C-PCM": -33.9}, "energy_without_thermal_terms_by_ωB97M-V_kJ_per_mol": -97.6, "centre": "Si5", "centre's_charge": 1.89, "centre's_neighbours": [{"atoms": "Si5–O4", "group": "O(As), which leaves", "length_ang": 1.632, "bond_order": 0.77, "charge": -0.99, "hydrogen_bonds_accepted": 0}, {"atoms": "Si5–O6", "group": "OH", "length_ang": 1.636, "bond_order": 0.76, "charge": -0.95, "hydrogen_bonds_accepted": 0, "angle_from_the_leaving_atom": 112}, {"atoms": "Si5–O7", "group": "OH", "length_ang": 1.635, "bond_order": 0.76, "charge": -0.94, "hydrogen_bonds_accepted": 0, "angle_from_the_leaving_atom": 110}, {"atoms": "Si5–O8", "group": "OH", "length_ang": 1.648, "bond_order": 0.72, "charge": -0.93, "hydrogen_bonds_accepted": 1, "angle_from_the_leaving_atom": 111}]}, {"point": "saddle 1", "what": "Between the two ends of its descents, Si5–O9 forms and H13 moves from O9 to O1.", "unstable_mode_per_cm": "313i", "that_mode_mostly_changes": ["O1–H13", "O9–H13"], "free_energy_at_25_C_kJ_per_mol": {"ωB97M-V": 25.6, "PBE0-D3(BJ)": 22.8, "r²SCAN-D4": 14.8, "LC-ωPBE-D3(BJ)": 26.1, "ωB97M-V in C-PCM": 8.5}, "energy_without_thermal_terms_by_ωB97M-V_kJ_per_mol": -56.8, "centre": "Si5", "centre's_charge": 1.85, "centre's_neighbours": [{"atoms": "Si5–O4", "group": "O(As), which leaves", "length_ang": 1.659, "bond_order": 0.72, "charge": -0.98, "hydrogen_bonds_accepted": 0}, {"atoms": "Si5–O6", "group": "OH", "length_ang": 1.671, "bond_order": 0.71, "charge": -0.92, "hydrogen_bonds_accepted": 0, "angle_from_the_leaving_atom": 116}, {"atoms": "Si5–O7", "group": "OH", "length_ang": 1.686, "bond_order": 0.67, "charge": -0.89, "hydrogen_bonds_accepted": 1, "angle_from_the_leaving_atom": 122}, {"atoms": "Si5–O8", "group": "OH", "length_ang": 1.735, "bond_order": 0.59, "charge": -0.92, "hydrogen_bonds_accepted": 1, "angle_from_the_leaving_atom": 96}, {"atoms": "Si5–O9", "group": "OH₂", "length_ang": 1.964, "bond_order": 0.37, "charge": -0.76, "hydrogen_bonds_accepted": 0, "angle_from_the_leaving_atom": 87}], "other_changing_bonds": [{"atoms": "O1–H13", "length_ang": 1.322, "bond_order": 0.33}, {"atoms": "O9–H13", "length_ang": 1.117, "bond_order": 0.51}]}, {"point": "intermediate 1", "what": "an adduct", "molecules": "AsSiH₆O₇⁻ + 3 H₂O", "free_energy_at_25_C_kJ_per_mol": {"ωB97M-V": 6.5, "PBE0-D3(BJ)": 10.4, "r²SCAN-D4": 5.2, "LC-ωPBE-D3(BJ)": 11.6, "ωB97M-V in C-PCM": -7.4}, "energy_without_thermal_terms_by_ωB97M-V_kJ_per_mol": -81.2, "centre": "Si5", "centre's_charge": 1.84, "centre's_neighbours": [{"atoms": "Si5–O4", "group": "O(As), which leaves", "length_ang": 1.81, "bond_order": 0.53, "charge": -0.97, "hydrogen_bonds_accepted": 0}, {"atoms": "Si5–O6", "group": "OH", "length_ang": 1.759, "bond_order": 0.56, "charge": -0.92, "hydrogen_bonds_accepted": 1, "angle_from_the_leaving_atom": 176}, {"atoms": "Si5–O7", "group": "OH", "length_ang": 1.694, "bond_order": 0.66, "charge": -0.91, "hydrogen_bonds_accepted": 1, "angle_from_the_leaving_atom": 92}, {"atoms": "Si5–O8", "group": "OH", "length_ang": 1.689, "bond_order": 0.69, "charge": -0.93, "hydrogen_bonds_accepted": 0, "angle_from_the_leaving_atom": 88}, {"atoms": "Si5–O9", "group": "OH", "length_ang": 1.702, "bond_order": 0.64, "charge": -0.89, "hydrogen_bonds_accepted": 1, "angle_from_the_leaving_atom": 88}]}, {"point": "saddle 2", "what": "Between the two ends of its descents, Si5–O4 breaks.", "unstable_mode_per_cm": "181i", "that_mode_mostly_changes": ["O4–Si5"], "free_energy_at_25_C_kJ_per_mol": {"ωB97M-V": 17.6, "PBE0-D3(BJ)": 22.5, "r²SCAN-D4": 14.1, "LC-ωPBE-D3(BJ)": 25.4, "ωB97M-V in C-PCM": 5.6}, "energy_without_thermal_terms_by_ωB97M-V_kJ_per_mol": -66.6, "centre": "Si5", "centre's_charge": 1.86, "centre's_neighbours": [{"atoms": "Si5–O4", "group": "O(As), which leaves", "length_ang": 2.22, "bond_order": 0.28, "charge": -0.97, "hydrogen_bonds_accepted": 1}, {"atoms": "Si5–O6", "group": "OH", "length_ang": 1.691, "bond_order": 0.65, "charge": -0.95, "hydrogen_bonds_accepted": 0, "angle_from_the_leaving_atom": 171}, {"atoms": "Si5–O7", "group": "OH", "length_ang": 1.671, "bond_order": 0.68, "charge": -0.89, "hydrogen_bonds_accepted": 1, "angle_from_the_leaving_atom": 79}, {"atoms": "Si5–O8", "group": "OH", "length_ang": 1.666, "bond_order": 0.7, "charge": -0.91, "hydrogen_bonds_accepted": 1, "angle_from_the_leaving_atom": 85}, {"atoms": "Si5–O9", "group": "OH", "length_ang": 1.65, "bond_order": 0.75, "charge": -0.94, "hydrogen_bonds_accepted": 0, "angle_from_the_leaving_atom": 87}]}, {"point": "the products' complex", "molecules": "SiH₄O₄ + AsH₂O₃⁻ + 3 H₂O", "free_energy_at_25_C_kJ_per_mol": {"ωB97M-V": -10.1, "PBE0-D3(BJ)": -17.1, "r²SCAN-D4": -25.2, "LC-ωPBE-D3(BJ)": -4.3, "ωB97M-V in C-PCM": -25.0}, "energy_without_thermal_terms_by_ωB97M-V_kJ_per_mol": -96.8, "centre": "Si5", "centre's_charge": 1.93, "centre's_neighbours": [{"atoms": "Si5–O4", "group": "O(As), which leaves", "length_ang": 3.46, "bond_order": 0, "charge": -1.0, "hydrogen_bonds_accepted": 2}, {"atoms": "Si5–O6", "group": "OH", "length_ang": 1.644, "bond_order": 0.74, "charge": -0.94, "hydrogen_bonds_accepted": 1}, {"atoms": "Si5–O7", "group": "OH", "length_ang": 1.637, "bond_order": 0.74, "charge": -0.95, "hydrogen_bonds_accepted": 0}, {"atoms": "Si5–O8", "group": "OH", "length_ang": 1.639, "bond_order": 0.75, "charge": -0.92, "hydrogen_bonds_accepted": 0}, {"atoms": "Si5–O9", "group": "OH", "length_ang": 1.632, "bond_order": 0.77, "charge": -0.97, "hydrogen_bonds_accepted": 0}]}], "barrier": {"at_25_C_kJ_per_mol": {"ωB97M-V": 40.8, "PBE0-D3(BJ)": 45.4, "r²SCAN-D4": 42.3, "LC-ωPBE-D3(BJ)": 38.6, "ωB97M-V in C-PCM": 42.4}, "range_over_the_methods_kJ_per_mol": 6.8, "that_range_as_percent_of_ωB97M-V's_barrier": 17, "by_ωB97M-V_it_runs": "from the reactants' complex to saddle 1", "its_parts_by_ωB97M-V_kJ_per_mol": {"energy_in_a_vacuum": 28.8, "the_continuum": 12.0, "zero_point_energy": -4.3, "thermal_enthalpy": -3.5, "minus_T_times_entropy": 7.7}, "the_same_rise_by_the_structures'_B3LYP-D4_kJ_per_mol": 61.9}, "rates": [{"celsius": 25, "barrier_by_ωB97M-V_kJ_per_mol": 40.8, "log10_of_the_rate_per_second_with_1_mol_per_L_of_etchant": {"ωB97M-V": 5.7, "PBE0-D3(BJ)": 4.8, "r²SCAN-D4": 5.4, "LC-ωPBE-D3(BJ)": 6.0, "ωB97M-V in C-PCM": 5.4}, "log10_of_the_dilute_rate_constant_from_the_separate_reactants_by_ωB97M-V_L_per_mol_s": 8.3}, {"celsius": 80, "barrier_by_ωB97M-V_kJ_per_mol": 41.9, "log10_of_the_rate_per_second_with_1_mol_per_L_of_etchant": {"ωB97M-V": 6.7, "PBE0-D3(BJ)": 6.0, "r²SCAN-D4": 6.4, "LC-ωPBE-D3(BJ)": 7.0, "ωB97M-V in C-PCM": 6.4}}], "net_reaction": {"about": "That bond's reaction with the neutral reagent, between separate molecules in the continuum with no explicit water, each at 1 mol/L but for water, which is pure. Against eight measured equilibria, ωB97M-V's net reactions are 28 kJ/mol (109%) too favourable for the four in which HF replaces a borate's OH, and 6 (47%) off on average for the rest.", "smiles": "O + O[As](O)O[Si](O)(O)O >> O[As](O)O + O[Si](O)(O)O", "free_energy_at_25_C_kJ_per_mol": {"ωB97M-V": -7.1, "PBE0-D3(BJ)": -7.9, "r²SCAN-D4": -9.6, "LC-ωPBE-D3(BJ)": -6.8, "CCSD(T)": -7.4, "ωB97M-V in C-PCM": -6.6}, "energy_without_thermal_terms_by_ωB97M-V_kJ_per_mol": 17.4}, "other_saddles_or_held_points": {"about": "These are the structures' own B3LYP-D4 energies, with no thermal terms, above the reactants' complex. None is on the paths above.", "list": [{"between": ["intermediate 1", "an adduct"], "is_a_saddle": true, "energy_kJ_per_mol": 66.1, "changing_bonds_ang": ["O–H 1.27", "O–H 1.15"]}, {"between": ["the reactants' complex", "an adduct"], "is_a_saddle": true, "energy_kJ_per_mol": 70.3, "changing_bonds_ang": ["Si–O 2.29"]}]}, "starts_in_the_search": 10126, "series": ["Si(OH)₃ bound to a glass's dopant through O, in which what changes is the group that leaves", "Si(OH)₃–OAs(OH)₂ with each etchant"], "structures_ang": {"the separate cluster": ["O 0.049 -1.047 -2.097", "As 0.842 -1.771 -0.640", "O -0.822 -2.113 0.030", "O 1.119 -0.210 0.265", "Si 0.146 1.075 0.567", "O 0.611 1.853 1.927", "O 0.305 2.257 -0.554", "O -1.400 0.542 0.675", "H 0.718 -0.869 -2.780", "H -0.749 -2.707 0.797", "H 0.531 1.386 2.773", "H 0.147 2.025 -1.481", "H -1.497 -0.423 0.518"], "the reactants' complex": ["O -2.475 -0.176 -0.274", "As -1.624 -1.563 0.272", "O -1.190 -0.932 1.987", "O 0.057 -1.246 -0.446", "Si 0.926 -0.051 -1.137", "O 0.482 0.199 -2.691", "O 2.503 -0.480 -1.197", "O 0.840 1.336 -0.251", "O -2.206 0.347 -2.854", "O 1.225 0.376 2.370", "O 3.308 -1.105 1.346", "O -1.622 2.223 0.259", "H -2.376 0.106 -1.892", "H -1.188 -1.693 2.590", "H -0.498 0.253 -2.854", "H 2.892 -0.739 -0.323", "H -0.060 1.729 -0.067", "H -2.609 -0.367 -3.371", "H 1.205 0.915 1.551", "H 0.377 -0.127 2.306", "H 3.187 -2.049 1.526", "H 2.569 -0.653 1.827", "H -1.715 2.397 1.207", "H -2.010 1.299 0.115"], "saddle 1": ["O -2.282 -0.506 -0.072", "As -1.266 -1.906 0.218", "O -0.400 -1.412 1.765", "O 0.081 -1.478 -0.950", "Si 0.878 -0.125 -1.484", "O 1.007 0.059 -3.139", "O 1.243 1.151 -0.444", "O 2.478 -0.773 -1.310", "O -0.876 0.750 -1.604", "O -0.062 1.324 1.999", "O -2.794 1.535 1.538", "O 2.402 -1.813 1.331", "H -1.591 0.254 -0.905", "H -0.311 -0.427 1.867", "H 0.201 0.395 -3.557", "H 2.172 1.151 -0.168", "H 2.659 -1.533 -1.880", "H -0.856 1.698 -1.402", "H -1.012 1.545 1.865", "H 0.350 1.374 1.107", "H -2.667 0.710 0.985", "H -3.289 1.246 2.318", "H 2.494 -1.481 0.411", "H 1.440 -1.738 1.512"], "intermediate 1": ["O 1.430 -1.160 1.715", "As 2.773 -0.069 0.976", "O 1.948 1.490 1.397", "O 2.247 -0.210 -0.691", "Si 0.676 0.010 -1.561", "O -0.796 0.325 -2.472", "O -0.068 -1.218 -0.664", "O 1.481 -0.391 -2.991", "O 0.596 1.585 -0.923", "O -2.938 1.329 -1.088", "O -0.669 -0.006 3.072", "O -2.297 -0.593 0.860", "H 1.847 -1.904 2.182", "H -2.844 0.763 -0.291", "H -1.053 -0.397 -3.061", "H 0.469 -1.502 0.102", "H 2.401 -0.642 -2.823", "H 1.341 1.710 0.643", "H -1.831 -0.347 1.690", "H -2.205 0.995 -1.663", "H -0.216 2.059 -1.152", "H 0.125 -0.416 2.648", "H -1.557 -0.846 0.257", "H -0.860 -0.567 3.838"], "saddle 2": ["O 0.734 -1.299 3.361", "As -0.460 -1.984 2.111", "O -1.696 -0.591 2.337", "O 0.377 -1.305 0.767", "Si 0.968 0.801 0.388", "O 1.486 2.316 -0.154", "O 1.643 0.028 -0.931", "O -0.668 1.110 0.435", "O 1.725 0.762 1.854", "O -1.212 -1.931 -1.434", "O 0.732 0.956 -3.370", "O -1.791 0.808 -2.120", "H 0.382 -1.365 4.264", "H -1.493 -1.044 -1.740", "H 1.187 3.058 0.389", "H 1.510 -0.931 -0.878", "H -1.180 0.499 1.013", "H -2.593 -0.964 2.346", "H -1.475 1.005 -1.210", "H -0.641 -1.736 -0.652", "H 1.457 0.042 2.467", "H 1.137 0.600 -2.543", "H -0.981 0.909 -2.669", "H 0.852 0.255 -4.028"], "the products' complex": ["O 0.888 1.149 1.361", "As -0.757 0.989 2.305", "O -1.689 2.220 1.253", "O -1.349 -0.407 1.523", "Si 1.231 -2.104 -0.036", "O 0.590 -1.437 -1.395", "O 2.299 -1.079 0.663", "O 2.154 -3.402 -0.425", "O 0.040 -2.537 0.992", "O -1.529 2.172 -1.515", "O -1.917 -0.587 -1.073", "O 1.160 1.404 -1.410", "H 1.445 1.792 1.832", "H -1.613 3.104 1.651", "H -0.375 -1.164 -1.352", "H 1.881 -0.243 0.991", "H 1.765 -4.092 -0.982", "H -0.524 -1.751 1.292", "H -0.569 1.983 -1.623", "H -1.625 2.260 -0.537", "H -1.788 -0.485 -0.085", "H -1.893 0.343 -1.393", "H 1.091 1.424 -0.428", "H 1.084 0.449 -1.607"]}, "run_times": ["search by a learned potential (OrbMol-v2) plus a model of solvation (24 atoms): 536 s on 32 vCPUs (AMD EPYC).", "convergence of saddles, with the descents to their ends, by B3LYP-D4 in C-PCM water, in PySCF, 4 runs (24 atoms): 580 to 598 s each on 8 vCPUs (AMD EPYC).", "relaxation of the lowest candidates by B3LYP-D4 in C-PCM water, in PySCF, 3 runs (24 atoms): 436 to 449 s each on 8 vCPUs (AMD EPYC).", "vibrations by B3LYP-D4 in C-PCM water, in PySCF, 6 runs (13 to 24 atoms): 223 to 937 s each on 16 vCPUs (AMD EPYC).", "search by a learned potential (OrbMol-v2) plus a model of solvation, 2 runs (11 to 13 atoms): 99 to 298 s each on 16 vCPUs (AMD EPYC, Intel Xeon).", "relaxation of the lowest candidates by B3LYP-D4 in C-PCM water, in PySCF, 5 runs (3 to 13 atoms): 17 to 350 s each on 4 vCPUs (AMD EPYC).", "vibrations by B3LYP-D4 in C-PCM water, in PySCF, 4 runs (3 to 11 atoms): 7 to 101 s each on 4 vCPUs (AMD EPYC).", "search by a learned potential (OrbMol-v2) plus a model of solvation, 3 runs (3 to 9 atoms): 10 to 208 s each on 4 vCPUs (AMD EPYC).", "def2-TZVPD single points in PySCF, in four functionals in SMD water, and in ωB97M-V also in C-PCM and a vacuum, 10 runs (3 to 24 atoms): 18 to 1,148 s each on 4 vCPUs (AMD EPYC, Intel Xeon)."]}